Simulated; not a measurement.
{"formula": "PbZrO3", "space_group": "Pbam", "property": "orbital make-up of the electronic states", "method": {"name": "r²SCAN, with Löwdin's projections of the states", "program": "our DFT code", "known_error": "In our tests on 61 crystals, our DFT code and VASP agreed within 0.05 eV on a centre and 1 point on a share nine times in ten, but another choice of orbitals often changes a share by 10 to 60% of itself, and typically moves a centre by 0.1 eV, or by 0.3 for an early metal's d and 0.7 for a metal's p."}, "notes": ["Our DFT code projects the states on free atoms' orbitals, made orthogonal by Löwdin's method, and our own script averages over energy, so counts and shares are approximate.", "A shell's centre is the mean energy of the middle 80% of its filled states, over all its element's atoms, and its marks are the means around their 10% and 90% points. Its count includes its share of the bonds, so a formally empty shell has one too.", "What a shell has below the lowest energy that is counted, as in the 2s bands of N, O and F, is left out, so its count can be short.", "Energies are from the valence-band top, and states are counted down to −12 eV, or −17 for Pb 6s. A shell may have gaps between its marks, so its centre is a mean and needn't be a level. Weight in a distant band can pull a mark far out, and the centre too.", "The shares of the highest filled and the lowest empty state are means over any states that are degenerate with them. Those within 0.3 eV can differ, since a flatter band nearby can outweigh that state.", "The rest of the states lies in shells that aren't named, such as most elements' outer s, or in no orbital, as between the atoms. Most metals' empty p shells aren't projected on, so their neighbours' counts and shares take in part of that weight.", "These states are calculated without spin–orbit coupling, which would split Pb 6p.", "The remaining notes are on the crystal's structure and ground state.", "The gap in r²SCAN is typically 20 to 30% too narrow, by our tests.", "With spin–orbit coupling a gap in r²SCAN is usually too narrow, so it needn't be nearer the real one than the gap without."], "caution": "The crystal's structure or ground state is in some doubt; see the notes after the results.", "structure": {"cell": {"a": 5.915, "b": 11.827, "c": 8.219}, "sites": [["Pb", "4g", 0.2032, 0.1298, 0], ["Pb", "4h", 0.1942, 0.1237, 0.5], ["Zr", "8i", 0.2398, 0.376, 0.2504], ["O", "4e", 0, 0, 0.2966], ["O", "4f", 0, 0.5, 0.2691], ["O", "4g", 0.1987, 0.9036, 0], ["O", "4h", 0.2235, 0.8446, 0.5], ["O", "8i", 0.0326, 0.2383, 0.2201]], "relaxed_in": "r²SCAN", "starting_structure": "a measured one from the Crystallography Open Database"}, "values": {"filled_shells": {"Pb 6s": {"electrons_per_atom": 1.8, "centre_eV": -5.57, "lower_mark_eV": -7.3, "upper_mark_eV": -0.6}, "Pb 6p": {"electrons_per_atom": 0.9, "centre_eV": -3.02, "lower_mark_eV": -4.3, "upper_mark_eV": -1.1}, "Zr 4d": {"electrons_per_atom": 1.8, "centre_eV": -3.38, "lower_mark_eV": -5.4, "upper_mark_eV": -1.6}, "O 2p": {"electrons_per_atom": 4.9, "centre_eV": -2.31, "lower_mark_eV": -4.3, "upper_mark_eV": -0.8}}, "shares_within_0.3_eV_of_the_valence_band_top_percent": {"O 2p": 73, "Pb 6s": 21, "Pb 6p": 3, "Zr 4d": 1, "the rest": 2}, "shares_within_0.3_eV_of_the_conduction_band_bottom_percent": {"Pb 6p": 61, "Zr 4d": 15, "O 2p": 7, "the rest": 17}, "shares_of_the_highest_filled_state_percent": {"O 2p": 73, "Pb 6s": 23, "Pb 6p": 3, "the rest": 1}, "shares_of_the_lowest_empty_state_percent": {"Pb 6p": 65, "Zr 4d": 12, "O 2p": 5, "the rest": 19}}, "ground_state": {"method": "r²SCAN", "program": "our DFT code", "energy_above_hull_meV_per_atom": 34, "magnetic_order": "none"}, "notes_on_the_results": {"notes": ["The remaining notes are on the crystal's structure and ground state.", "The ground state's band edges weren't searched for again with spin–orbit coupling, so its gap with that may be too wide."]}, "run_times": {"this_property": ["Our DFT code, r²SCAN single point with density of states (40 atoms, 45 k-points, 350-point k-mesh for the density of states): 68 s on 16 vCPUs (AMD EPYC)."]}}